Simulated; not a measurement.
{"formula": "Se2S", "space_group": "P2_1", "property": "second-order optical susceptibility", "method": {"name": "r²SCAN perturbation theory to third order, for the electrons at low frequency with the ions held, on the structure from r²SCAN+rVV10", "program": "The DFT code, with our own scripts for the figures over directions", "known_error": "In our tests on 17 crystals with gaps over 1.5 eV in r²SCAN, a main entry was typically 15% from the one measured with infrared light and at worst 3 times it, in NaNO₂, and small entries were far rougher."}, "notes": ["The response has local fields but no excitons, and keeps r²SCAN's own gap, which is about 1.6 eV on its k-mesh, though a mesh can miss the band edges.", "d is half of χ⁽²⁾, in Voigt's notation with x, y and z along a, b and c. Symmetry, and Kleinman's at low frequency, gives the entries that aren't listed, and all change sign in the inverted crystal.", "A powder's d is Kurtz and Perry's root mean square over orientations, which ignores phase matching. The largest d is a size, without its sign.", "The remaining notes are on the crystal's structure and ground state.", "The gap in r²SCAN+rVV10 is typically 20 to 30% too narrow, by our tests."], "caution": "The crystal's structure or ground state is in some doubt; see the notes after the results.", "values": {"powder_d_pm_per_V": 27.1, "largest_d_with_pump_and_harmonic_polarised_alike_pm_per_V": 44.1, "light_polarised_for_that_d": "at θ = 58° from z and φ = 50° from x", "d_pm_per_V": {"d14": -28.9, "d22": -21.5, "d16": -5.82, "d23": -4.18}, "refractive_indices_for_light_polarised": {"along b": 2.256, "at θ = 85° from z and φ = 180° from x": 2.617, "at θ = 5° from z and φ = 0° from x": 3.295}, "miller_ratio_pm_per_V": 0.094}, "structure": {"cell": {"a": 4.089, "b": 8.247, "c": 4.764, "beta": 89.32}, "sites": [["Se", "2a", -0.0172, 0, 0.4269], ["Se", "2a", 0.3748, 0.6044, 0.2187], ["S", "2a", -0.0367, 0.197, 0.1092]], "relaxed_in": "r²SCAN+rVV10", "starting_structure": "a calculated one from the Alexandria database"}, "ground_state": {"method": "r²SCAN+rVV10", "program": "dft", "energy_above_hull_meV_per_atom": 41, "magnetic_order": "none"}, "notes_on_the_results": {"notes": ["Miller's ratio is the powder's d over the cube of the mean linear susceptibility. The run bounds its own numerical error at 0.32 pm/V in an entry of d.", "The remaining notes are on the crystal's structure and ground state.", "Another structure of this formula, one built by analogy with a form of TeSe₂, in space group C2, lies 6 meV per atom below the crystal."]}, "run_times": {"this_property": ["r²SCAN DFPT Raman tensors and χ⁽²⁾ with their ground state (6 atoms, 90 k-points, 224-point k-mesh for the density and further k-points of its own for the field's response): 1.8 min on 16 vCPUs (AMD EPYC)."]}}